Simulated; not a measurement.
{"formula": "NiRhVS4", "space_group": "Imma", "property": "magnetocrystalline anisotropy and orbital moments", "method": {"name": "r²SCAN with spin–orbit coupling, in the projected form, by second variation, summed by tetrahedra, without the spins' canting", "program": "dft", "known_error": "On 20 ferromagnetic metals in our tests, given their measured structures and orders, it had the measured easy direction for 16 and the anisotropy constant within a factor of two for 10, but another order can reverse its sign. r²SCAN has no unique form for spins that can tilt. On 60 random magnets with small cells, in the DFT code but with smearing, older PAW data and coarser k-meshes, the spin–orbit part in its multicollinear form, which we trust less, differed from the projected form's by a median of 21%, and had the other sign for 6."}, "notes": ["In the calculated order, spins are parallel out to 4.06 Å, and opposed in all of the Ni–V pairs at 4.09 Å and in none of the Ni–Ni pairs at 4.39 Å. The real crystal's pattern can be another.", "The anisotropy is for 0 K, and includes the dipolar energy. We haven't tested the orbital moments against measurements.", "An element's sites are numbered as they come in the structure.", "The remaining notes are on the crystal's structure and ground state.", "Without a U, r²SCAN can turn an insulating sulfide or selenide with moments into a metal, as r²SCAN did GaV₄S₈ in our tests, though most such metals had no gap in HSE06 either.", "r²SCAN can give a metal moments that are too large, or that the real one lacks, and can choose the wrong order."], "structure": {"cell": {"a": 6.683, "b": 7.107, "c": 9.749}, "sites": [["Ni", "4e", 0, 0.25, 0.632], ["Rh", "4a", 0, 0, 0], ["V", "4c", 0.25, 0.25, 0.25], ["S", "8h", 0, 0.0107, 0.2453], ["S", "8i", 0.2389, 0.25, 0.0039]], "relaxed_in": "r²SCAN", "starting_structure": "a calculated one from the Alexandria database"}, "values": {"anisotropy_constant_MJ_per_m3": 0.047, "anisotropy_energy_meV_per_magnetic_atom": 0.017, "easy_axis": "a", "hard_axis": "b", "direction_is_clear_of_the_k_point_error": false, "orbital_moments_μB": {"spins along a": {"Ni": 0.063, "V": -0.031, "S2": 0.003}, "spins along c": {"Ni": 0.08, "V": -0.019, "S2": 0.003}}}, "ground_state": {"method": "r²SCAN", "program": "dft", "energy_above_hull_meV_per_atom": 22, "magnetic_order": "ferrimagnetic"}, "notes_on_the_results": {"notes": ["Spin–orbit coupling is added to the collinear state by second variation. In r²SCAN the spin moments within atomic spheres are Ni −0.96, V 1.47, S1 −0.09, S2 −0.09 μB. The magnetic atoms are taken to be those of Ni and V.", "The easiest direction comes out as a. Spins along c cost 0.0171 meV per magnetic atom more, and along b, the hardest, 0.0298. The barrier between the first two is K = 0.047 MJ/m³, to within about 0.041 from the k-points and how they are summed. K is too near its error, so which direction is easier isn't settled.", "In meV per magnetic atom, the energy along c less that along a is made of −0.0195 from spin–orbit coupling in second variation with smearing, +0.0298 from removing the smearing and +0.0067 from the dipolar fields between the atoms (without a sample's shape). Half the change in each element's spin–orbit energy is Ni −0.0340, Rh +0.0016, V +0.0216, S −0.0101. That splits what two elements cause together equally between them, and would add up to the first part if second order were exact. The shares leave out what removing the smearing adds, so they are at best a rough guide to which element causes the anisotropy.", "Orbital moments are means over a site's atoms, projected on orthogonalised (Löwdin) atomic orbitals, in second variation, and positive where parallel to the atom's spin.", "The dipolar part is summed over the spin density of the run without spin–orbit coupling. It leaves out each atom's field on itself, taking an atom to be all the points that lie nearest to it. With touching spheres as the atoms, it would be +0.0068 meV per magnetic atom, in place of +0.0067.", "In its projected form, r²SCAN sees the spin density only along the direction that is being tested, so a tilt of the spins away from that direction has no exchange field. Symmetry lets the spins cant when they lie along some of these directions. The projected form leaves out the energy of that canting, which can exceed the whole anisotropy, and reverse its sign.", "The finest k-mesh has 1,536 points. The directions' energies are summed on it by tetrahedra, which have no smearing but converge more slowly with the k-mesh. The density, the spin and orbital moments and the elements' shares have a Gaussian smearing of 0.1 eV. The PAW data and the cutoff, of 528 eV, are the defaults of the DFT code."]}, "run_times": {"this_property": ["r²SCAN single point (14 atoms, 192 k-points, spin-polarised): 24 s on 4 vCPUs (Intel Xeon).", "NumPy and SciPy, dipolar sum over the spin density: 7 s on 4 vCPUs (Intel Xeon).", "r²SCAN single point with force-theorem magnetic anisotropy, continued from the converged state (14 atoms, 192 k-points, 1,536-point k-mesh for the non-self-consistent bands, spin-polarised): 2.9 min on 4 vCPUs (Intel Xeon).", "Together these used 14 vCPU-minutes."]}}